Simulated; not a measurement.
{"formula": "SrGeO3", "space_group": "C2/c", "property": "relaxed structure and formation energy", "method": {"name": "r²SCAN", "program": "dft", "known_error": "On oxides and halides in our tests, it missed measured formation enthalpies by 0.07 eV per atom and volumes by 1% on average. Its competing phases and elements may have used any of our builds. Put on one zero, their energies agreed within 0.13 meV per atom in nine of ten, but about one magnetic run in fifty ended in another state."}, "notes": ["A learned potential took the relaxation's first steps, and DFT finished it. No distortion of lower symmetry was looked for, except any that an order of spins or orbitals brings, so the crystal may be unstable against one.", "The hull is built from a list of measured and predicted phases of these elements, in the same method. Most of those were relaxed by a learned potential and then loosely by DFT, which in a few left the potential's cell as it was.", "A label such as Sr1 counts that element's sites, in the structure's order.", "A crystal with this formula and space group has been made, but this one began from another, predicted structure, and needn't have the same arrangement of atoms.", "The formation energy is relative to fcc Sr (ferromagnetic in r²SCAN, unlike the real metal; the moments lower that metal by about 8 meV per Sr atom), diamond Ge and O₂ molecules.", "The gap in r²SCAN is typically 20 to 30% too narrow, by our tests."], "structure": {"cell": {"a": 10.736, "b": 10.325, "c": 5.53, "beta": 100.53}, "sites": [["Sr", "4e", 0, 0.1006, 0.25], ["Sr", "4e", 0, 0.6793, 0.25], ["Ge", "8f", 0.2153, 0.4084, 0.2611], ["O", "8f", 0.122, 0.1009, 0.6764], ["O", "8f", 0.1314, 0.2732, 0.1574], ["O", "8f", 0.1552, 0.4699, 0.5265]], "relaxed_in": "r²SCAN", "before_relaxation": {"source": "a calculated one from the Alexandria database", "space_group": "C2/c", "cell": {"a": 10.852, "b": 10.417, "c": 5.629, "beta": 101.02}, "sites": [["Sr", "4e", 0, 0.1017, 0.25], ["Sr", "4e", 0, 0.6782, 0.25], ["Ge", "8f", 0.2155, 0.4085, 0.261], ["O", "8f", 0.1215, 0.1003, 0.6737], ["O", "8f", 0.1307, 0.2739, 0.1546], ["O", "8f", 0.1545, 0.4689, 0.5257]]}}, "values": {"formation_energy_eV_per_atom": -2.472, "energy_above_hull_meV_per_atom": 49, "cohesive_energy_eV_per_atom": 5.31, "band_gap_eV": 3.76, "gap_is_direct": false, "least_direct_gap_eV": 3.84, "density_g_per_cm3": 4.59, "volume_Å3_per_atom": 15.07, "magnetic_order": "none", "dimensions_of_bonding": 3, "is_polar": false, "nearest_neighbours_Å": {"Ge–O": 1.7, "Sr–O": 2.39}, "neighbours": {"Sr1": "6 O (2 at 2.39, 2 at 2.48 and 2 at 2.53 Å) [SrO₆ octahedron, angles 69 to 104°]", "Sr2": "8 O at 2.48 to 2.98 Å", "Ge": "4 O at 1.70 to 1.84 Å [GeO₄ tetrahedron, angles 102 to 118°]", "O1": "1 Ge at 1.72 Å and 3 Sr (1 at 2.48, 1 at 2.53 and 1 at 2.69 Å)", "O2": "1 Ge at 1.70 Å and 2 Sr at 2.39 and 2.48 Å", "O3": "2 Ge at 1.82 and 1.84 Å (133° apart) and 2 Sr at 2.73 and 2.98 Å"}, "shortest_distances_of_other_pairs_Å": {"Ge–Ge": 3.35, "Sr–Ge": 3.43, "Sr–Sr": 3.46}, "lowest_mixture_of_other_formulas": [{"formula": "SrGe2O5", "space_group": "C2/c", "share_of_atoms": 0.533, "formation_energy_eV_per_atom": -2.251, "structure_is_by_analogy": true}, {"formula": "Sr2GeO4", "space_group": "Pna2_1", "share_of_atoms": 0.467, "formation_energy_eV_per_atom": -2.746, "structure_is_from": "the Materials Project"}], "energy_above_that_mixture_meV_per_atom": 9}, "measured": ["Measured on SrGeO3 (cubic perovskite, Pm-3m): band gap 2.7 eV.", "Measured on SrGeO3 (cubic perovskite, Pm-3m): band gap 2.8 eV.", "Measured on SrGeO3 (triclinic, P-1): density 4.47 g/cm³ (direct density measurement).", "Measured on SrGeO3 (cubic perovskite, Pm-3m): smallest direct gap 3.5 eV.", "Measured on SrGeO3 (P-1): volume 15.06 Å³/atom (diffraction)."], "notes_on_the_results": {"notes": ["Through its 6 O, Sr1 shares edges with 5 Sr, and corners with 6 Ge. Through its 8 O, Sr2 shares edges with 5 Sr and 4 Ge, and corners with 4 Ge. Through its 4 O, Ge shares edges with 2 Sr, and corners with 5 Sr and 2 Ge (Ge–O–Ge 133°).", "The crystal lies 49 meV per atom above another structure of this formula, a measured one (COD 1530475) in space group P-1. That structure has a formation energy of −2.521 eV per atom and 15.1 Å³ per atom, and is listed with 60 atoms in its primitive cell. On its own mesh of k-points, that structure's gap is 4.1 eV in r²SCAN.", "The relaxed crystal is itself among the listed phases.", "No moments survive from a start with parallel spins.", "The band gap is indirect, from the zone-boundary point k = (1, 0, 0) to Γ. The least direct gap lies at Γ. Here k is in the reciprocal axes of the conventional cell."]}, "run_times": {"relaxation_and_ground_state": ["The learned potential PET-MAD, first guess at the structure, which DFT may not use (20 atoms): 11 s on 4 vCPUs (Intel Xeon).", "r²SCAN single point (20 atoms, 30 k-points, spin-polarised): 22 s on 4 vCPUs (AMD EPYC).", "r²SCAN single point (20 atoms, 144 k-points): 13 s on 16 vCPUs (AMD EPYC).", "r²SCAN relaxation (20 atoms, 30 k-points, 5 steps): 8 s on 16 vCPUs (AMD EPYC).", "r²SCAN single point with band energies (20 atoms, 30 k-points, bands at 90 k-points): 13 s on 16 vCPUs (AMD EPYC).", "r²SCAN single point with band energies, 2 runs (20 atoms, 30 k-points): 12 s (bands at 10 k-points) and 14 s (bands at 20 k-points) on 4 vCPUs (AMD EPYC).", "Together these used 13 vCPU-minutes."]}}